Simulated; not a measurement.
{"formula": "SrRuIrO6", "space_group": "P312", "property": "phonon spectrum", "method": {"name": "harmonic phonons by finite displacements in r²SCAN", "program": "The DFT code for the forces and phonopy 4.13 for the dynamical matrices, with our own scripts for the force constants, their interpolation and the sums", "known_error": "In our tests of r²SCAN on magnetic insulators, mostly with a U, the highest optical frequency at Γ, without any longitudinal shift, was typically 1% from the measured one and at worst 35% (17 crystals), and the entropy, which lacks the spins' part, up to 22% too low (4). Those tests had phonopy's usual interpolation, and not this one, which hasn't been tested against measurement. It's least sure for the softest sound waves, which it can make too stiff or too soft, and so for the displacements, above all in layers, chains or molecules."}, "notes": ["The force constants are from frozen waves at 4 distinct wavevectors, on a superlattice that is at least 10 Å across.", "The LO–TO splitting is from Born charges and ε∞ found by perturbation theory with PBEsol+U, on the crystal as relaxed in PBEsol+U, with a U of 2.5 eV on Ir and 3.5 eV on Ru, so the longitudinal modes and the highest frequency are less sure than the rest.", "The sums over the modes are given whether or not the crystal survives to each temperature, and leave out anharmonicity, thermal expansion and the spins' part.", "An instability between the calculated wavevectors could be missed, as could a weak one to a uniform strain.", "The Debye temperature is that of a Debye spectrum with the same mean frequency, and can lie far from the usual one, which rests on the sound waves.", "The values leave out spin–orbit coupling.", "The remaining notes are on the crystal's structure and ground state.", "The magnetic orders were compared without spin–orbit coupling, which is strong on Ru and Ir, and can change which is lowest.", "r²SCAN can choose the wrong magnetic order, or give one to a crystal that really has none."], "caution": "The crystal's structure or ground state is in some doubt; see the notes after the results.", "structure": {"cell": {"a": 5.259, "c": 5.211}, "sites": [["Sr", "1a", 0, 0, 0], ["Ru", "1d", "1/3", "2/3", 0.5], ["Ir", "1f", "2/3", "1/3", 0.5], ["O", "6l", 0.0018, 0.3832, 0.7017]], "relaxed_in": "r²SCAN", "starting_structure": "a calculated one from the Alexandria database"}, "values": {"has_imaginary_modes": false, "highest_frequency_cm-1": 658, "optical_frequencies_at_gamma_cm-1": [120, 120, 120, 183, 214, 214, 233, 298, 298, 306, 306, 325, 482, 482, 499, 499, 508, 546, 546, 552, 579, 579, 632, 658], "frequencies_at_zone_boundary_cm-1": {"L": [39, 71, 106, 106, 122, 132, 170, 206, 207, 243, 262, 269, 274, 338, 349, 470, 476, 516, 531, 548, 554, 561, 572, 582, 596, 629, 639], "M": [54, 78, 95, 107, 117, 126, 168, 210, 216, 251, 255, 270, 284, 333, 342, 469, 477, 515, 523, 529, 535, 559, 578, 594, 624, 631, 642], "A": [57, 57, 81, 105, 105, 168, 184, 197, 197, 245, 303, 303, 310, 312, 312, 487, 487, 507, 507, 516, 546, 546, 567, 567, 631, 638, 645]}, "dispersion_cm-1": {"(ζ, 0, 0)": {"ζ = 0": [0, 0, 0, 120, 120, 126, 183, 214, 215, 233, 298, 303, 306, 309, 325, 482, 494, 499, 501, 508, 546, 552, 579, 579, 629, 632, 658], "ζ = 1/4*": [32, 53, 102, 109, 123, 125, 156, 211, 213, 242, 283, 289, 295, 319, 334, 476, 484, 504, 518, 520, 542, 553, 579, 582, 629, 637, 644], "ζ = 1/2": [54, 78, 95, 107, 117, 126, 168, 210, 216, 251, 255, 270, 284, 333, 342, 469, 477, 515, 523, 529, 535, 559, 578, 594, 624, 631, 642]}, "(ζ, ζ, 0)": {"ζ = 0": [0, 0, 0, 120, 120, 126, 183, 214, 215, 233, 298, 303, 306, 309, 325, 482, 494, 499, 501, 508, 546, 552, 579, 579, 629, 632, 658], "ζ = 1/3*": [76, 88, 93, 105, 106, 127, 179, 187, 206, 261, 270, 281, 281, 312, 351, 456, 481, 516, 520, 532, 540, 553, 588, 601, 615, 629, 639], "ζ = 1/2": [54, 78, 95, 107, 117, 126, 168, 210, 216, 251, 255, 270, 284, 333, 342, 469, 477, 515, 523, 529, 535, 559, 578, 594, 624, 631, 642]}, "(0, 0, ζ)": {"ζ = 0": [0, 0, 0, 120, 120, 151, 184, 214, 214, 240, 298, 298, 306, 306, 325, 482, 482, 499, 499, 514, 546, 546, 579, 579, 615, 632, 658], "ζ = 1/4*": [37, 38, 56, 114, 114, 160, 185, 202, 208, 242, 299, 302, 307, 310, 318, 483, 489, 498, 504, 515, 546, 546, 573, 574, 623, 631, 655], "ζ = 1/2": [57, 57, 81, 105, 105, 168, 184, 197, 197, 245, 303, 303, 310, 312, 312, 487, 487, 507, 507, 516, 546, 546, 567, 567, 631, 638, 645]}}, "density_of_states": {"bin_width_cm-1": 40, "percent_of_modes": [1, 7, 10, 7, 4, 6, 9, 7, 6, 0, 0, 4, 8, 13, 9, 10, 1]}, "mean_frequency_cm-1": 355, "mean_frequency_by_element_cm-1": {"Sr": 117, "Ru": 260, "Ir": 189, "O": 438}, "debye_temperature_of_the_mean_frequency_K": 680, "widest_gap_cm-1": 95, "branch_groups": [{"branches": 9, "range_cm-1": [0, 222], "kinetic_energy_percent": {"Sr": 32, "O": 28, "Ir": 24, "Ru": 16}}, {"branches": 6, "range_cm-1": [233, 361], "kinetic_energy_percent": {"O": 71, "Ru": 18}}, {"branches": 12, "range_cm-1": [456, 658], "kinetic_energy_percent": {"O": 93}}], "zero_point_energy_meV_per_atom": 66.0, "vibrational_free_energy_meV_per_atom": {"50 K": 66, "100 K": 64, "200 K": 54, "298 K": 36, "600 K": -53, "1000 K": -227}, "vibrational_entropy_J_per_K_mol_atoms": {"50 K": 1.9, "100 K": 5.8, "200 K": 13.6, "298 K": 20.4, "600 K": 35.4, "1000 K": 47.5}, "isochoric_heat_capacity_J_per_K_mol_atoms": {"50 K": 3.5, "100 K": 8.0, "200 K": 15.0, "298 K": 19.0, "600 K": 23.1, "1000 K": 24.3}, "isochoric_specific_heat_at_298_K_J_per_g_K": 0.359, "mean_on_site_force_constant_N_per_m": {"Sr": 80, "Ru": 548, "Ir": 665, "O": 206}, "rms_displacement_along_one_axis_at_298_K_Å": {"Sr": 0.093, "Ru": 0.072, "Ir": 0.071, "O": 0.095}, "rms_displacement_along_one_axis_at_0_K_Å": {"Sr": 0.043, "Ru": 0.032, "Ir": 0.028, "O": 0.057}, "rms_displacement_by_axis_at_298_K_Å": {"Sr": {"c": 0.082, "perpendicular to c": 0.098}, "Ru": {"c": 0.082, "perpendicular to c": 0.067}, "Ir": {"c": 0.079, "perpendicular to c": 0.067}, "O": {"c": 0.101, "perpendicular to c": 0.091}}}, "ground_state": {"method": "r²SCAN", "program": "dft", "energy_above_hull_meV_per_atom": 14, "magnetic_order": "antiferromagnetic"}, "notes_on_the_results": {"notes": ["For the interpolation, each force constant, apart from the dipoles' part, which is summed by Ewald's method, is shared among its pair's periodic images, with weights that fall as the seventh power of their distance, and the shares are then adjusted to meet Born and Huang's conditions of rotational invariance and zero stress. That leaves the modes at the superlattice's own wavevectors as they were calculated.", "The optical frequencies at Γ are without the shift of the longitudinal modes, which takes none above the highest.", "The zone's boundary is listed only where a wave doubles the cell. The softest mode there has 35% of its kinetic energy on Ir, 29% on Sr, 18% on O and 18% on Ru, and moves the atoms mostly perpendicular to c.", "The forces are those of its calculated antiferromagnetic order at 0 K.", "The dispersion's lines are in the reciprocal axes of the conventional cell, and run from Γ up to the wave that doubles the primitive cell. A point with * is interpolated, which is least sure for the lowest branches, and can make a real mode imaginary, or an imaginary one real. At ζ = 0 the longitudinal modes have their shift for that direction.", "The remaining notes are on the crystal's structure and ground state.", "Without a U, the gap in r²SCAN of a compound with moments on an open d shell can be several times too narrow."]}, "run_times": {"this_property": ["r²SCAN single point, 47 runs (spin-polarised): from 18 s (18 atoms, 256 k-points) to 93 s (36 atoms, 128 k-points) on 16 vCPUs (AMD EPYC), summing to 46 min.", "PBEsol+U single point, 6 runs (18 atoms, spin-polarised): from 9 s (32 k-points, light settings) to 28 s (192 k-points) on 4 vCPUs (AMD EPYC), summing to 94 s.", "PBEsol+U search for the lowest filling of the orbitals, 2 runs (18 atoms, 12 k-points, spin-polarised, light settings): 6 to 12 s each on 4 vCPUs (AMD EPYC).", "PBEsol+U relaxation (18 atoms, 75 k-points, spin-polarised, 6 steps): 9 s on 16 vCPUs (AMD EPYC).", "PBEsol+U single point with band energies (18 atoms, 196 k-points, bands at 73 k-points, spin-polarised): 23 s on 16 vCPUs (AMD EPYC).", "PBEsol+U single point with band energies (18 atoms, 196 k-points, bands at 9 k-points, spin-polarised): 29 s on 4 vCPUs (AMD EPYC).", "PBEsol+U DFPT permittivity and Born charges with their ground state (18 atoms, 196 k-points, further k-points of its own for the field's response, spin-polarised): 57 s on 16 vCPUs (AMD EPYC).", "phonopy, phonon spectrum and thermal properties from given force constants (9 atoms): 3 s on 4 vCPUs (AMD EPYC).", "phonopy, phonon spectrum and thermal properties from given force constants (9 atoms): 36 s on 1 vCPU (Intel Xeon).", "phonopy, phonon density of states from given force constants (9 atoms): 15 s on 1 vCPU (Intel Xeon).", "phonopy, phonon dispersion from given force constants (9 atoms): 1 s on 1 vCPU (Intel Xeon).", "Together these used 13 vCPU-hours."]}}